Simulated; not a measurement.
{"formula": "Mg2PtAl6", "space_group": "P-3m1", "property": "optical response and colour of a metal", "method": {"name": "r²SCAN", "program": "dft", "known_error": "In our tests on 21 metals, its reflectance near 633 nm missed the measured one by 4 percentage points in the median, but by 19 to 28 in copper, TiN and AuAl₂, and in an earlier test by 38 in VN."}, "notes": ["The spectrum is that of independent particles, without local fields or spin–orbit coupling. The free electrons' damping isn't calculated, but taken as 0.1 eV. The transitions between bands are smeared by 0.1 eV, and their lifetimes, which would smooth peaks and dips, are left out.", "A reflectance is a flat surface's at normal incidence, and the colour is that of its mirror reflection in daylight. They and ε are means over polarisations. The film is free-standing and has that mean ε, and the sunlight is AM1.5G. The sphere is far smaller than the wavelength, and a value for a range is a mean over photon energy. The dip is the lowest clear local minimum from 390 to 750 nm, and its place is only rough.", "The lowest plasmon is taken as the first energy at which ε₁ rises through zero with an ε₂ under 2, or under 5 if that zero is sharp. The strongest peak of energy loss can lie far higher. Over 8 eV ε₁ often grazes zero, so the plasmon can be many eV wide, and another zero could have counted. Its energy hasn't been tested against measurement."], "structure": {"cell": {"a": 5.431, "c": 6.249}, "sites": [["Mg", "2d", "1/3", "2/3", 0.0894], ["Pt", "1a", 0, 0, 0], ["Al", "6i", 0.1685, 0.8315, 0.6738]], "relaxed_in": "r²SCAN", "starting_structure": "a calculated one from the Alexandria database"}, "values": {"unscreened_plasma_energy_of_free_electrons_eV": 5.45, "least_unscreened_plasma_energy_over_polarisations_eV": 4.45, "polarisation_of_plasmon_and_onset": "across c", "lowest_plasmon_eV": 15.52, "interband_onset_eV": null, "reflectance_percent": {"450 nm": 67, "550 nm": 68, "633 nm": 69, "650 nm": 69}, "permittivity_at_633_nm": {"ε1": -13, "ε2": 32}, "dip_in_reflectance": {"wavelength_nm": 490, "reflectance_percent": 66}, "interband_ε2": {"0.5 eV": 97, "0.75 eV": 54, "1 eV": 52, "1.25 eV": 41, "1.5 eV": 37, "2 eV": 31, "3 eV": 18, "5 eV": 4.4}, "plasmonic_quality_−ε1/ε2_at_633_nm": 0.41, "colour_CIELAB": {"L*": 86, "a*": 1, "b*": 1, "C*": 2}, "sunlight_absorbed_by_an_opaque_piece_percent": 29, "daylight_through_a_10_nm_film_percent": 15, "width_of_hyperbolic_range_eV": 0.0, "absorption_of_a_small_sphere_in_water_um2_per_um3": {"400 to 700 nm": 9.7, "700 to 1350 nm": 3.1}, "mean_interband_ε2_from_800_to_2500_nm": 52}, "ground_state": {"method": "r²SCAN", "program": "dft", "energy_above_hull_meV_per_atom": 99, "magnetic_order": "none"}, "notes_on_the_results": {"notes": ["The free electrons' plasma energy is 5.45 eV (5.9 across c and 4.4 along c). The plasmon is given for light polarised across c, where the crystal conducts best. With the transitions between bands, the lowest plasmon lies at 15.52 eV, where that polarisation's ε₁ rises through zero and ε₂, with the free electrons' part, is 0.33.", "For light polarised across c, the ε₂ of the transitions between bands is already over 1 at 0.3 eV, the lowest energy that is looked at, so no onset is given. A clear window, in which it stays under 1 just above the plasmon, is looked for only where the plasmon lies under 5 eV.", "At 633 nm, depending on the polarisation, it reflects 70% across c and 68% along c, a contrast of 3 points by the unrounded values.", "The absorption of a small sphere of it in water has no strong, clear peak between 0.5 and 5 eV, but rises to 84 μm² per μm³ by 5 eV. The sphere's plasmon needs ε₁ near −3.5 and a small ε₂.", "From 0.89 eV to 1.70 eV, ε₁ is negative for one polarisation and positive for another, and that is the widest of several such stretches. But to count as hyperbolic it has to be larger in size than ε₂ in both, and no such range is 0.05 eV wide. Within that stretch it comes nearest at 1.32 eV, where ε is −26 + 40i across c and 12 + 40i along c."]}, "run_times": {"this_property": ["r²SCAN single point with independent-particle optics (9 atoms, 448 k-points, 84 bands, k·p interpolation between the k-points): 37 s on 4 vCPUs (Intel Xeon)."]}}